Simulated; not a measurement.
{"formula": "CaPtGe", "space_group": "P2_1/c", "property": "relaxed structure and formation energy", "method": {"name": "r²SCAN", "program": "our DFT code", "known_error": "On alloys and other crystals with few anions or none in our tests, it missed measured formation enthalpies by 0.05 eV per atom and volumes by 1.5% on average. Its competing phases and elements may have used any of our builds. Put on one zero, their energies agreed within 0.13 meV per atom in nine of ten, but about one magnetic run in fifty ended in another state."}, "notes": ["A learned potential took the relaxation's first steps, and DFT finished it. No distortion of lower symmetry was looked for, except any that an order of spins or orbitals brings, so the crystal may be unstable against one.", "The values with spin–orbit coupling rest on a further run, with no atom moved. All the others leave it out. In our tests on six compounds, our DFT code and VASP differed by 0.01 eV per atom on average in the coupling's effect on the formation energy.", "The hull is built from a list of measured and predicted phases of these elements, in the same method. Most of those were relaxed by a learned potential and then loosely by DFT, which in a few left the potential's cell as it was.", "In our tests the cohesive energies of 22 transition metals missed by 0.4 eV per atom on average, and a compound carries its elements' errors in proportion.", "The states at the Fermi level are averaged over about 0.1 eV.", "The formation energy is relative to fcc Ca, fcc Pt and diamond Ge."], "values": {"formation_energy_eV_per_atom": -0.972, "energy_above_hull_meV_per_atom": 7, "cohesive_energy_eV_per_atom": 4.85, "band_gap_eV": 0.0, "states_at_fermi_level_per_eV_per_atom": 0.2, "unenhanced_sommerfeld_coefficient_mJ_per_K2_per_mol_of_atoms": 0.48, "density_g_per_cm3": 8.2, "volume_Å3_per_atom": 20.77, "magnetic_order": "none", "formation_energy_with_spin_orbit_eV_per_atom": -0.95, "band_gap_with_spin_orbit_eV": 0.0, "states_at_fermi_level_with_spin_orbit_per_eV_per_atom": 0.2, "dimensions_of_bonding": 3, "is_polar": false, "nearest_neighbours_Å": {"Pt–Ge": 2.42, "Ca–Pt": 2.98}, "neighbours": {"Ca": "6 Pt at 2.98 to 3.52 Å, 6 Ge at 3.11 to 3.53 Å and 1 Ca at 3.50 Å [1 more Ge at 4.12 Å]", "Pt": "3 Ge (1 at 2.42, 1 at 2.46 and 1 at 2.50 Å), 1 Pt at 2.90 Å and 6 Ca at 2.98 to 3.52 Å", "Ge": "3 Pt (1 at 2.42, 1 at 2.46 and 1 at 2.50 Å), 1 Ge at 2.90 Å and 5 Ca at 3.11 to 3.25 Å [1 more Ca at 3.53 Å]"}, "lowest_mixture_of_other_formulas": [{"formula": "Ca4Pt4Ge3", "space_group": "C2/c", "share_of_atoms": 0.489, "formation_energy_eV_per_atom": -1.022, "structure_is_by_analogy": true}, {"formula": "Ca5Pt6Ge6", "space_group": "Im-3m", "share_of_atoms": 0.378, "formation_energy_eV_per_atom": -0.93, "structure_is_by_analogy": true}, {"formula": "Ca2PtGe3", "space_group": "P6/mmm", "share_of_atoms": 0.133, "formation_energy_eV_per_atom": -0.817, "structure_is_from": "OQMD"}], "energy_above_that_mixture_meV_per_atom": -12}, "measured": ["Measured on CaGePt (Pnma): volume 19.59 Å³/atom (diffraction)."], "structure": {"cell": {"a": 6.054, "b": 5.937, "c": 7.863, "beta": 118.13}, "sites": [["Ca", "4e", 0.2068, 0.132, 0.3871], ["Pt", "4e", 0.3781, 0.6015, 0.3096], ["Ge", "4e", 0.2277, 0.6261, 0.5507]], "relaxed_in": "r²SCAN", "before_relaxation": {"source": "a calculated one from the Alexandria database", "space_group": "P2_1/c", "cell": {"a": 6.075, "b": 5.952, "c": 7.922, "beta": 117.6}, "sites": [["Ca", "4e", 0.208, 0.1316, 0.3862], ["Pt", "4e", 0.3802, 0.6014, 0.3073], ["Ge", "4e", 0.224, 0.6264, 0.5472]]}}, "notes_on_the_results": {"notes": ["The crystal lies 7 meV per atom above another structure of this formula, a measured one (COD 1527356) in space group Pnma. That structure has a formation energy of −0.979 eV per atom and 19.6 Å³ per atom, and is listed with 12 atoms in its primitive cell. On its own mesh of k-points, that structure's gap is zero in r²SCAN.", "No lower state came from starting with parallel spins.", "Its electrons could fill whole bands, but these overlap the next by at least 0.76 eV."]}, "run_times": {"relaxation_and_ground_state": ["The learned potential PET-MAD, first guess at the structure, which DFT may not use (12 atoms): 11 s on 4 vCPUs (AMD EPYC).", "Our DFT code, r²SCAN single point, 2 runs (12 atoms): 16 s (36 k-points, spin-polarised) and 34 s (120 k-points, light settings) on 4 vCPUs (Intel Xeon).", "Our DFT code, r²SCAN single point, 3 runs (12 atoms): from 18 s (392 k-points) to 26 s (120 k-points, spin-polarised, light settings) on 16 vCPUs (Intel Xeon), summing to 62 s.", "Our DFT code, r²SCAN relaxation (12 atoms, 160 k-points, 6 steps): 22 s on 16 vCPUs (Intel Xeon).", "Our DFT code, r²SCAN single point with band energies, 3 runs (12 atoms, 200 k-points): from 15 s (bands at 25 k-points) to 24 s (bands at 272 k-points) on 16 vCPUs (Intel Xeon), summing to 55 s.", "Our DFT code, r²SCAN single point with density of states (12 atoms, 72 k-points, 576-point k-mesh for the density of states): 10 s on 16 vCPUs (Intel Xeon).", "Our DFT code, r²SCAN+SOC single point with density of states (12 atoms, 72 k-points, 576-point k-mesh for the density of states): 2.0 min on 16 vCPUs (Intel Xeon).", "Together these used 75 vCPU-minutes."]}}